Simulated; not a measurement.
{"formula": "Ba8AgGa2", "space_group": "C2/m", "property": "magnetic ground state among collinear orders", "method": {"name": "r²SCAN", "program": "dft", "known_error": "On metals with no moment on V to Ni or in an f shell in our tests, it told rightly whether a magnet has a net moment or is an antiferromagnet in 4 of 7, gave moments to 7 of 18 that have no magnetic order, and made weak magnets' moments several times too large. Its competing phases and elements may have used any of our builds. Put on one zero, their energies agreed within 0.13 meV per atom in nine of ten, but about one magnetic run in fifty ended in another state."}, "notes": ["The moments are spins alone, and a site's is that within a sphere whose radius is about 0.4 of its atom's shortest bond.", "A label such as Ba1 counts that element's sites, in the structure's order.", "r²SCAN can give a metal moments that are too large, or that the real one lacks, and can choose the wrong order."], "caution": "Some of these results are doubtful; see the notes after them.", "structure": {"cell": {"a": 21.624, "b": 5.703, "c": 8.143, "beta": 102.56}, "sites": [["Ba", "4i", 0.0944, 0, 0.438], ["Ba", "4i", 0.1683, 0, 0.9676], ["Ba", "4i", 0.2875, 0, 0.6743], ["Ba", "4i", 0.4555, 0, 0.1985], ["Ag", "2a", 0, 0, 0], ["Ga", "4i", 0.3075, 0, 0.277]], "relaxed_in": "r²SCAN", "starting_structure": "a calculated one from the Alexandria database"}, "values": {"magnetic_order": "ferrimagnetic", "kind_of_order_is_decided_in_this_method": false, "net_moment_μB_per_formula_unit": 0.25, "magnetisation_T": 0.006, "site_moments_μB": {"Ba1": [0.02, -0.02], "Ba3": 0.04, "Ba4": [0.02, -0.05], "Ga": [-0.03, -0.06]}, "spin_polarisation_at_fermi_level_percent": -4, "list_of_orders_from_another_structure_or_filling": [{"order": "weak moments with another filling of the orbitals", "energy_meV_per_magnetic_atom": -9.0}, {"order": "weak moments", "energy_meV_per_magnetic_atom": 0}, {"order": "parallel spins", "energy_meV_per_magnetic_atom": 5.6}, {"order": "no moments", "energy_meV_per_magnetic_atom": 18.8}]}, "ground_state": {"method": "r²SCAN", "program": "dft", "energy_above_hull_meV_per_atom": null}, "notes_on_the_results": {"notes": ["By their coarse meshes of k-points, the list's energies can be several meV off.", "The runs in the list of orders had another structure, spin state or filling of the orbitals than the ground state, so their energies don't measure the coupling of its spins.", "The polarisation is averaged over about 0.1 eV, and is negative since it favours the minority spin.", "The magnetic order is undecided, since a rougher run with opposed spins, which are slight within the atomic spheres, ended near or below parallel spins and wasn't followed up. The values are for the lowest of the other states. Spins are opposed in all of the Ba3–Ga pairs at 3.36 Å and in all at 3.59 Å.", "This is the lowest state, but for one that is told of below, found from seven collinear starts. The list's distances and energies, per magnetic atom, are from rougher runs with fewer k-points, on the structure to which parallel spins first relaxed. The lowest of them is this state. One rougher run, whose opposed spins are slight within the atomic spheres, ended 11.4 meV per magnetic atom below parallel spins, and isn't counted among the other states. The atoms that count as magnetic here are 3/8 of the Ba and half of the Ga.", "Parallel spins gain 9.7 meV per magnetic atom by a distortion that changes the crystal's symmetry, to which an opposed start led. No other order was obtained there, so none is compared with it.", "A distortion to a lower symmetry shifts atoms by up to 0.02 Å, which is averaged out in the structure that is given.", "The bands are those of the cell of 22 atoms that gives the energy. It is made of copies or near copies of a smaller one, of 11 atoms, but a fresh run in that ended 3.6 meV per atom higher, with no gap on its own k-mesh. Such a difference can come from another state of the electrons, from a slight distortion that is lost, or from the k-mesh.", "A further start on the same structure and k-points, with the DFT code's light search for a lower state, ended at the same energy, as far as two builds can be compared. That search tries few states, and is no full test of this one's stability, so there may be a lower one, with other bands."]}}